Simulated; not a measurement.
{"material": "MoNi₃ on InAs(001)", "family": "metallic compounds on III–V and II–VI semiconductors", "design": {"semiconductor": "InAs", "face": "(001)", "contact": "MoNi3"}, "name": "MoNi₃ on InAs(001)", "semiconductor": "InAs", "semiconductor_face": "(001)", "contact": "MoNi3", "contact_structure": "relaxed from COD 1522820", "contact_space_group": "Pmmn", "spin": "none, so any magnetic order is left out", "terminating_element": null, "segregated_element": null, "method": "Periodic cells of alternating semiconductor and contact, each with two interfaces and its own orientation of the contact, which takes the strain. The learned potential PET-MAD chose each cell's endings and arrangement. Our DFT code then relaxed all but the semiconductor's middle in r²SCAN (PAW, 480 eV). A barrier joins r²SCAN's Fermi level to the bulk's HSE06 band edges through the electrostatic potential in that middle, with spin–orbit coupling in the valence edge. It and the interface energy are means of the cell's two interfaces. The interface energy is against the bulk semiconductor and the strained contact, whose strain energy is the learned potential's, at the chemical potentials given, which are in the middle of any range that is left free, and against the pure element for any added atoms. That with no reservoir has each cell at the potentials that favour it least, of those that the two crystals allow. A relaxation has settled once its forces are under 0.12 eV/Å and the next step promises under 0.03 eV, or once they are under 0.35 eV/Å and two steps have gained under 0.03 eV.", "check_against_measurements": {"summary": "This method failed its comparison with measurements on such contacts. Against 47 published barriers of cleanly laid contacts on III–V crystals, nearly all pure metals and two on an antimony-covered face, it was 0.30 eV off (root mean square), and 0.19 eV too low on average. The difference between two contacts on one crystal was 0.22 eV off, which is worse than the 0.17 eV of predicting none, though the difference between two semiconductors under one metal did beat that. These compounds, the ordered alloys and interface energies are unchecked. So these values are this method's, and aren't known to be a real contact's.", "properties": {}}, "notes": ["arsenic's chemical potential is against its layers as r²SCAN relaxed them, which lie much further apart than in grey arsenic", "every interface is clean and at 0 K; the search lets the outer 3 to 4 Å of each crystal mix, which for a reactive metal can take up most or all of the contact, as that may be only 11 Å thick", "the search is short and can miss the lowest arrangement, and the barriers have no image lowering or band bending", "the k-mesh is shifted to leave out the zone's centre, so states at a band's very edge aren't sampled; a negative barrier means that the Fermi level lies in the band, and its size is rough", "VASP supplied the band edges' small steps from the k-mesh to the true extrema, and the spin–orbit shift"], "caution": "Some of these results are doubtful; see the notes after them.", "electron_barrier_eV": -0.4, "hole_barrier_eV": 0.65, "hse06_band_gap_eV": 0.25, "interface_energy_J_per_m2": 0.84, "interface_energy_with_no_reservoir_J_per_m2": 1.04, "values_are": "means over the cells", "cells_without_a_result": 0, "barrier_standard_error_eV": 0.16, "barrier_standard_error_is": "from the difference between a cell's two interfaces", "chemical_potentials_against_the_elements_eV": {"In": -0.39, "As": -0.39, "Mo": -0.11, "Ni": -0.04}, "cells": [{"contact_face": "(010)", "contact_strains_percent": [2.9, -2.3], "area_angstrom2": 37.3, "formula": "As16In14Mo12Ni42", "electron_barrier_eV": -0.47, "hole_barrier_eV": 0.71, "interface_energy_J_per_m2": 0.81, "rough_electron_barriers_at_the_semiconductors_upper_and_lower_faces_from_the_field_in_its_middle_eV": [-0.15, -0.78], "depth_of_the_deepest_atom_whose_bonding_differs_from_the_bulks_angstrom": 4.6, "k_mesh": [4, 4, 1], "largest_force_eV_per_angstrom": 0.052, "relaxation_settled": true, "thickest_mixed_layer_angstrom": 0.1, "contact_atoms": 54, "contact_atoms_over_3.6_angstrom_from_the_semiconductors": 36, "structure_from_the_learned_potential": {"lattice_angstrom": [[4.319, 4.319, 0.0], [-4.319, 4.319, 0.0], [-3.392, 0.175, 38.405]], "species": ["Ni", "Ni", "Ni", "Ni", "Ni", "Ni", "Mo", "Mo", "Ni", "Ni", "Ni", "Ni", "As", "As", "Ni", "Ni", "In", "In", "As", "As", "In", "In", "As", "As", "In", "In", "As", "As", "In", "In", "As", "As", "In", "In", "As", "As", "In", "In", "As", "As", "In", "In", "As", "As", "Ni", "Ni", "Ni", "Ni", "Mo", "Mo", "Ni", "Ni", "Ni", "Ni", "Ni", "Ni", "Ni", "Ni", "Mo", "Mo", "Ni", "Ni", "Ni", "Ni", "Mo", "Mo", "Ni", "Ni", "Ni", "Ni", "Ni", "Ni", "Ni", "Ni", "Mo", "Mo", "Ni", "Ni", "Ni", "Ni", "Mo", "Mo", "Ni", "Ni"], "cartesian_positions_angstrom": [[-4.137, 4.213, -13.631], [0.182, 4.212, -13.631], [2.342, 5.578, -13.6], [-1.976, 5.578, -13.6], [-1.968, 3.43, -12.371], [2.351, 3.43, -12.371], [0.18, 6.381, -12.363], [0.18, 2.062, -12.363], [0.173, 4.265, -11.134], [-4.146, 4.265, -11.134], [2.33, 5.548, -11.072], [-1.989, 5.548, -11.07], [-2.118, 3.291, -10.033], [2.2, 3.292, -10.033], [0.108, 6.457, -9.856], [0.108, 2.138, -9.855], [-0.059, 4.383, -8.423], [4.26, 4.383, -8.423], [0.003, 2.216, -6.896], [0.003, 6.535, -6.896], [-2.16, 2.16, -5.344], [2.16, 2.16, -5.344], [-2.16, 4.319, -3.818], [2.16, 4.319, -3.818], [4.319, 4.319, -2.29], [0.0, 4.319, -2.29], [0.0, 2.16, -0.764], [0.0, 6.478, -0.764], [-2.16, 2.16, 0.764], [2.16, 2.16, 0.764], [-2.16, 4.319, 2.29], [2.16, 4.319, 2.29], [4.319, 4.319, 3.818], [0.0, 4.319, 3.818], [0.0, 2.16, 5.344], [0.0, 6.478, 5.344], [2.164, 6.482, 6.86], [-2.155, 6.483, 6.86], [-2.296, 4.322, 8.391], [2.024, 4.321, 8.392], [-0.208, 4.396, 10.013], [4.112, 4.397, 10.012], [1.387, 6.548, 11.302], [1.389, 2.23, 11.302], [-0.96, 1.41, 12.251], [-0.959, 5.729, 12.251], [1.105, 4.354, 12.362], [-3.214, 4.354, 12.362], [3.263, 3.6, 13.551], [-1.056, 3.6, 13.552], [1.085, 2.209, 13.597], [1.086, 6.528, 13.597], [-1.054, 1.437, 14.812], [-1.054, 5.756, 14.812], [1.105, 4.384, 14.829], [-3.214, 4.384, 14.83], [-1.055, 3.614, 16.038], [3.264, 3.613, 16.038], [1.106, 2.24, 16.081], [1.106, 6.559, 16.081], [-1.053, 5.751, 17.3], [-1.053, 1.432, 17.3], [-3.212, 4.38, 17.33], [1.107, 4.38, 17.33], [-1.052, 3.57, 18.555], [3.267, 3.57, 18.555], [1.107, 2.201, 18.564], [1.107, 6.52, 18.564], [-3.211, 4.38, 19.798], [1.108, 4.38, 19.798], [-1.052, 5.747, 19.811], [-1.052, 1.428, 19.811], [-1.052, 3.607, 21.049], [3.267, 3.607, 21.049], [1.108, 2.238, 21.051], [1.108, 6.557, 21.051], [-1.05, 5.747, 22.287], [-1.05, 1.428, 22.287], [-3.21, 4.38, 22.304], [1.109, 4.38, 22.304], [-1.05, 3.57, 23.546], [3.269, 3.57, 23.546], [1.11, 2.202, 23.541], [1.11, 6.521, 23.541]]}, "structure_relaxed_in_r2scan": {"lattice_angstrom": [[4.319, 4.319, 0.0], [-4.319, 4.319, 0.0], [-3.384, 0.169, 38.397]], "species": ["Ni", "Ni", "Ni", "Ni", "Ni", "Ni", "Mo", "Mo", "Ni", "Ni", "Ni", "Ni", "As", "As", "Ni", "Ni", "In", "In", "As", "As", "In", "In", "As", "As", "In", "In", "As", "As", "In", "In", "As", "As", "In", "In", "As", "As", "In", "In", "As", "As", "In", "In", "As", "As", "Ni", "Ni", "Ni", "Ni", "Mo", "Mo", "Ni", "Ni", "Ni", "Ni", "Ni", "Ni", "Ni", "Ni", "Mo", "Mo", "Ni", "Ni", "Ni", "Ni", "Mo", "Mo", "Ni", "Ni", "Ni", "Ni", "Ni", "Ni", "Ni", "Ni", "Mo", "Mo", "Ni", "Ni", "Ni", "Ni", "Mo", "Mo", "Ni", "Ni"], "cartesian_positions_angstrom": [[-4.146, 4.194, -13.652], [0.173, 4.194, -13.652], [2.33, 5.594, -13.613], [-1.989, 5.594, -13.613], [-1.987, 3.454, -12.352], [2.332, 3.454, -12.352], [0.16, 6.363, -12.374], [0.16, 2.044, -12.373], [0.151, 4.251, -11.135], [-4.168, 4.251, -11.135], [2.31, 5.574, -11.064], [-2.009, 5.574, -11.064], [-2.121, 3.324, -9.986], [2.198, 3.323, -9.986], [0.104, 6.425, -9.911], [0.104, 2.106, -9.911], [-0.053, 4.376, -8.43], [4.266, 4.376, -8.43], [0.005, 2.218, -6.875], [0.005, 6.537, -6.875], [-2.16, 2.16, -5.344], [2.16, 2.16, -5.344], [-2.16, 4.319, -3.818], [2.16, 4.319, -3.818], [4.319, 4.319, -2.29], [0.0, 4.319, -2.29], [0.0, 2.16, -0.764], [0.0, 6.478, -0.764], [-2.16, 2.16, 0.764], [2.16, 2.16, 0.764], [-2.16, 4.319, 2.29], [2.16, 4.319, 2.29], [4.319, 4.319, 3.818], [0.0, 4.319, 3.818], [0.0, 2.16, 5.344], [0.0, 6.478, 5.344], [2.16, 6.472, 6.887], [-2.159, 6.472, 6.887], [-2.369, 4.309, 8.412], [1.95, 4.309, 8.412], [-0.304, 4.332, 10.079], [4.015, 4.333, 10.079], [1.407, 6.56, 11.265], [1.407, 2.241, 11.265], [-0.925, 1.403, 12.227], [-0.925, 5.722, 12.227], [1.166, 4.368, 12.338], [-3.153, 4.368, 12.338], [3.303, 3.607, 13.524], [-1.016, 3.607, 13.524], [1.129, 2.19, 13.576], [1.129, 6.509, 13.576], [-1.021, 1.451, 14.806], [-1.021, 5.77, 14.806], [1.133, 4.366, 14.822], [-3.186, 4.366, 14.822], [-1.033, 3.628, 16.025], [3.286, 3.628, 16.025], [1.124, 2.22, 16.059], [1.124, 6.539, 16.059], [-1.039, 5.758, 17.278], [-1.039, 1.439, 17.278], [-3.194, 4.36, 17.324], [1.125, 4.36, 17.324], [-1.036, 3.572, 18.551], [3.283, 3.572, 18.551], [1.118, 2.171, 18.555], [1.118, 6.49, 18.555], [-3.202, 4.358, 19.77], [1.117, 4.358, 19.77], [-1.046, 5.761, 19.813], [-1.046, 1.442, 19.813], [-1.044, 3.633, 21.034], [3.275, 3.633, 21.034], [1.111, 2.229, 21.03], [1.111, 6.548, 21.03], [-1.049, 5.761, 22.278], [-1.049, 1.442, 22.278], [-3.206, 4.362, 22.3], [1.113, 4.362, 22.3], [-1.048, 3.582, 23.539], [3.27, 3.582, 23.539], [1.109, 2.177, 23.525], [1.109, 6.496, 23.525]]}}, {"contact_face": "(010)", "contact_strains_percent": [2.9, -2.3], "area_angstrom2": 93.3, "formula": "As46In41Mo25Ni86", "electron_barrier_eV": -0.33, "hole_barrier_eV": 0.58, "interface_energy_J_per_m2": 0.87, "k_mesh": [4, 4, 1], "largest_force_eV_per_angstrom": 0.086, "relaxation_settled": true, "thickest_mixed_layer_angstrom": 1.4, "contact_atoms": 111, "contact_atoms_over_3.6_angstrom_from_the_semiconductors": 65, "structure_from_the_learned_potential": {"lattice_angstrom": [[4.319, 8.638, 0.0], [-8.638, 4.319, 0.0], [-2.533, -2.842, 38.965]], "species": ["Ni", "Ni", "Ni", "Ni", "Ni", "Ni", "Ni", "Ni", "Ni", "Ni", "Mo", "Mo", "Mo", "Ni", "Mo", "Ni", "Ni", "Mo", "Ni", "Ni", "Ni", "Ni", "Ni", "Ni", "Ni", "Ni", "Ni", "Ni", "Ni", "Ni", "As", "As", "As", "Ni", "As", "As", "In", "In", "In", "In", "In", "In", "As", "As", "As", "As", "As", "In", "In", "In", "In", "In", "As", "As", "As", "As", "As", "In", "In", "In", "In", "In", "As", "As", "As", "As", "As", "In", "In", "In", "In", "In", "As", "As", "As", "As", "As", "In", "In", "In", "In", "In", "As", "As", "As", "As", "As", "In", "In", "In", "In", "In", "As", "As", "As", "As", "As", "In", "In", "In", "In", "In", "As", "As", "As", "As", "As", "In", "In", "In", "In", "In", "Ni", "As", "As", "As", "Ni", "As", "Ni", "As", "Ni", "Ni", "As", "Ni", "Ni", "Ni", "Ni", "Ni", "Ni", "Ni", "Ni", "Mo", "Ni", "Mo", "Mo", "Ni", "Mo", "Mo", "Ni", "Ni", "Ni", "Ni", "Ni", "Ni", "Ni", "Ni", "Ni", "Ni", "Mo", "Mo", "Mo", "Mo", "Mo", "Ni", "Ni", "Ni", "Ni", "Ni", "Ni", "Ni", "Ni", "Ni", "Ni", "Ni", "Ni", "Ni", "Ni", "Ni", "Ni", "Ni", "Ni", "Ni", "Ni", "Mo", "Mo", "Mo", "Mo", "Mo", "Ni", "Ni", "Ni", "Ni", "Ni", "Ni", "Ni", "Ni", "Ni", "Ni", "Mo", "Mo", "Mo", "Mo", "Mo", "Ni", "Ni", "Ni", "Ni", "Ni"], "cartesian_positions_angstrom": [[0.365, 4.291, -16.621], [-2.23, 7.747, -16.632], [-1.325, 10.159, -16.59], [-8.249, 4.964, -16.567], [-4.822, 11.193, -16.58], [-3.088, 1.716, -16.569], [-5.688, 5.144, -16.568], [1.264, 6.69, -16.568], [-4.803, 7.531, -16.545], [-2.194, 4.1, -16.552], [-0.951, 6.05, -15.442], [-3.538, 9.447, -15.412], [2.523, 8.598, -15.334], [-2.656, 11.908, -15.314], [-4.392, 3.436, -15.317], [-0.946, 2.375, -15.304], [-0.026, 8.464, -15.349], [-7.011, 6.88, -15.303], [-6.098, 9.286, -15.289], [-3.483, 5.856, -15.279], [-1.369, 10.185, -14.145], [0.38, 4.35, -14.157], [1.206, 6.788, -14.085], [0.305, 0.616, -14.067], [-2.14, 7.765, -14.088], [-4.794, 11.12, -14.078], [-3.039, 1.704, -14.028], [-5.812, 5.178, -14.043], [-4.834, 7.511, -14.022], [-2.178, 4.142, -13.999], [-0.394, 2.533, -12.995], [-0.784, 5.967, -12.924], [-3.816, 5.585, -12.915], [-4.455, 3.372, -12.911], [-3.548, 9.223, -12.883], [-0.068, 8.756, -12.937], [-2.676, 11.859, -12.534], [2.305, 5.08, -12.527], [2.737, 8.188, -12.318], [-6.484, 6.32, -11.676], [-2.63, 2.521, -11.34], [-2.31, 6.591, -10.744], [-6.495, 4.178, -10.079], [-6.412, 8.49, -10.059], [-2.142, 9.021, -10.007], [2.159, 8.922, -9.909], [-2.174, 4.328, -9.56], [-0.088, 8.582, -8.442], [-8.61, 4.329, -8.459], [-4.238, 8.67, -8.453], [0.153, 4.265, -8.359], [-4.456, 4.267, -8.277], [-0.011, 10.718, -6.856], [-4.352, 6.51, -6.893], [-4.338, 10.817, -6.906], [0.033, 2.114, -6.866], [0.03, 6.456, -6.893], [2.16, 6.478, -5.344], [-2.16, 2.16, -5.344], [-2.16, 6.478, -5.344], [-2.16, 10.797, -5.344], [-6.478, 6.478, -5.344], [2.16, 8.638, -3.818], [-2.16, 4.319, -3.818], [-2.16, 8.638, -3.818], [-6.478, 4.319, -3.818], [2.16, 4.319, -3.818], [-4.319, 8.638, -2.29], [0.0, 0.0, -2.29], [0.0, 4.319, -2.29], [0.0, 8.638, -2.29], [-4.319, 4.319, -2.29], [-4.319, 10.797, -0.764], [0.0, 2.16, -0.764], [0.0, 6.478, -0.764], [-4.319, 2.16, -0.764], [-4.319, 6.478, -0.764], [-2.16, 6.478, 0.764], [-2.16, 10.797, 0.764], [-6.478, 6.478, 0.764], [2.16, 6.478, 0.764], [-2.16, 2.16, 0.764], [-2.16, 8.638, 2.29], [-6.478, 4.319, 2.29], [2.16, 4.319, 2.29], [2.16, 8.638, 2.29], [-2.16, 4.319, 2.29], [0.0, 4.319, 3.818], [0.0, 8.638, 3.818], [-4.319, 4.319, 3.818], [-4.319, 8.638, 3.818], [4.319, 8.638, 3.818], [0.0, 6.478, 5.344], [-4.319, 2.16, 5.344], [-4.319, 6.478, 5.344], [-4.319, 10.797, 5.344], [0.0, 2.16, 5.344], [-6.478, 6.604, 6.845], [2.164, 6.519, 6.886], [-2.162, 2.02, 6.888], [-2.17, 6.48, 6.842], [-2.159, 10.787, 6.829], [-6.56, 4.363, 8.233], [-2.163, 4.241, 8.283], [-6.2, 8.735, 8.414], [-2.236, 8.65, 8.394], [2.092, 8.564, 8.648], [0.117, 4.545, 9.583], [-4.379, 4.448, 9.723], [-4.17, 12.622, 10.021], [-0.354, 8.529, 10.166], [-4.034, 9.063, 10.328], [2.018, 8.298, 11.08], [-5.581, 6.725, 11.123], [0.464, 2.3, 11.297], [-2.122, 5.853, 11.356], [0.287, 6.288, 11.382], [-1.571, 11.424, 11.408], [-3.866, 10.977, 12.108], [-2.206, 1.58, 12.316], [-4.772, 4.851, 12.354], [1.327, 4.179, 12.424], [2.367, 6.369, 12.359], [-7.306, 4.709, 12.42], [-1.228, 3.89, 12.398], [-3.768, 7.346, 12.442], [-0.327, 9.856, 12.477], [-1.331, 7.643, 12.565], [0.894, 8.082, 13.548], [-5.099, 9.066, 13.574], [0.054, 2.15, 13.611], [3.517, 8.379, 13.606], [-2.617, 5.539, 13.65], [-6.04, 6.662, 13.672], [-2.593, 9.281, 13.674], [-1.708, 11.653, 13.692], [-3.49, 3.214, 13.699], [-0.106, 5.756, 13.766], [2.192, 6.418, 14.865], [-2.154, 1.419, 14.868], [-3.852, 7.316, 14.893], [-3.892, 10.97, 14.888], [-7.306, 4.719, 14.912], [-4.77, 4.936, 14.91], [-1.272, 3.822, 14.92], [1.288, 4.04, 14.935], [-0.384, 9.871, 14.916], [-1.312, 7.513, 14.985], [-5.142, 9.016, 16.119], [0.915, 8.139, 16.114], [-1.684, 11.597, 16.17], [0.044, 2.094, 16.158], [-2.552, 5.558, 16.161], [0.006, 5.753, 16.191], [-2.6, 9.22, 16.146], [3.452, 8.339, 16.109], [-3.452, 3.147, 16.131], [-6.044, 6.627, 16.166], [1.286, 4.044, 17.405], [-1.31, 7.503, 17.421], [-3.905, 10.952, 17.385], [-2.166, 1.436, 17.367], [-4.76, 4.904, 17.384], [2.193, 6.431, 17.398], [-0.398, 9.878, 17.411], [-7.312, 4.703, 17.417], [-1.265, 3.837, 17.418], [-3.857, 7.303, 17.405], [-5.166, 9.041, 18.642], [0.888, 8.17, 18.638], [-1.71, 11.625, 18.657], [0.02, 2.122, 18.656], [-2.573, 5.582, 18.646], [-0.022, 5.785, 18.67], [-2.621, 9.241, 18.654], [3.432, 8.371, 18.64], [-3.476, 3.184, 18.623], [-6.072, 6.649, 18.639], [2.19, 6.436, 19.885], [-0.403, 9.883, 19.888], [-7.318, 4.698, 19.896], [-1.26, 3.836, 19.889], [-3.86, 7.302, 19.878], [1.283, 4.043, 19.908], [-1.307, 7.501, 19.914], [-3.904, 10.952, 19.907], [-2.165, 1.442, 19.882], [-4.766, 4.902, 19.878], [-5.147, 9.02, 21.168], [0.904, 8.153, 21.148], [-1.698, 11.596, 21.162], [0.038, 2.092, 21.176], [-2.547, 5.564, 21.131], [0.001, 5.756, 21.164], [-2.593, 9.213, 21.144], [3.455, 8.336, 21.167], [-3.455, 3.157, 21.08], [-6.049, 6.617, 21.098]]}, "structure_relaxed_in_r2scan": {"lattice_angstrom": [[4.319, 8.638, 0.0], [-8.638, 4.319, 0.0], [-2.532, -2.826, 38.968]], "species": ["Ni", "Ni", "Ni", "Ni", "Ni", "Ni", "Ni", "Ni", "Ni", "Ni", "Mo", "Mo", "Mo", "Ni", "Mo", "Ni", "Ni", "Mo", "Ni", "Ni", "Ni", "Ni", "Ni", "Ni", "Ni", "Ni", "Ni", "Ni", "Ni", "Ni", "As", "As", "As", "Ni", "As", "As", "In", "In", "In", "In", "In", "In", "As", "As", "As", "As", "As", "In", "In", "In", "In", "In", "As", "As", "As", "As", "As", "In", "In", "In", "In", "In", "As", "As", "As", "As", "As", "In", "In", "In", "In", "In", "As", "As", "As", "As", "As", "In", "In", "In", "In", "In", "As", "As", "As", "As", "As", "In", "In", "In", "In", "In", "As", "As", "As", "As", "As", "In", "In", "In", "In", "In", "As", "As", "As", "As", "As", "In", "In", "In", "In", "In", "Ni", "As", "As", "As", "Ni", "As", "Ni", "As", "Ni", "Ni", "As", "Ni", "Ni", "Ni", "Ni", "Ni", "Ni", "Ni", "Ni", "Mo", "Ni", "Mo", "Mo", "Ni", "Mo", "Mo", "Ni", "Ni", "Ni", "Ni", "Ni", "Ni", "Ni", "Ni", "Ni", "Ni", "Mo", "Mo", "Mo", "Mo", "Mo", "Ni", "Ni", "Ni", "Ni", "Ni", "Ni", "Ni", "Ni", "Ni", "Ni", "Ni", "Ni", "Ni", "Ni", "Ni", "Ni", "Ni", "Ni", "Ni", "Ni", "Mo", "Mo", "Mo", "Mo", "Mo", "Ni", "Ni", "Ni", "Ni", "Ni", "Ni", "Ni", "Ni", "Ni", "Ni", "Mo", "Mo", "Mo", "Mo", "Mo", "Ni", "Ni", "Ni", "Ni", "Ni"], "cartesian_positions_angstrom": [[0.363, 4.273, -16.628], [-2.223, 7.737, -16.632], [-1.329, 10.158, -16.596], [-8.252, 4.968, -16.561], [-4.819, 11.183, -16.587], [-3.083, 1.701, -16.598], [-5.683, 5.128, -16.575], [1.261, 6.685, -16.575], [-4.813, 7.526, -16.555], [-2.203, 4.086, -16.561], [-0.952, 6.038, -15.45], [-3.547, 9.428, -15.435], [2.522, 8.594, -15.334], [-2.654, 11.908, -15.32], [-4.385, 3.418, -15.318], [-0.969, 2.356, -15.289], [-0.019, 8.474, -15.363], [-7.02, 6.868, -15.288], [-6.11, 9.278, -15.308], [-3.487, 5.852, -15.304], [-1.388, 10.178, -14.136], [0.377, 4.341, -14.162], [1.186, 6.778, -14.076], [0.308, 0.598, -14.053], [-2.152, 7.762, -14.106], [-4.801, 11.108, -14.082], [-3.055, 1.687, -14.0], [-5.809, 5.171, -14.033], [-4.819, 7.521, -14.014], [-2.183, 4.15, -13.984], [-0.343, 2.527, -12.987], [-0.794, 5.956, -12.932], [-3.813, 5.59, -12.931], [-4.449, 3.367, -12.907], [-3.536, 9.269, -12.914], [-0.084, 8.706, -12.956], [-2.659, 11.887, -12.537], [2.305, 5.055, -12.561], [2.719, 8.21, -12.358], [-6.45, 6.337, -11.678], [-2.572, 2.539, -11.379], [-2.326, 6.599, -10.792], [-6.487, 4.205, -10.044], [-6.417, 8.52, -10.052], [-2.151, 9.026, -10.01], [2.141, 8.915, -9.928], [-2.181, 4.349, -9.558], [-0.094, 8.585, -8.448], [-8.616, 4.347, -8.471], [-4.244, 8.684, -8.452], [0.153, 4.273, -8.368], [-4.458, 4.278, -8.272], [-0.008, 10.719, -6.843], [-4.348, 6.522, -6.876], [-4.34, 10.83, -6.893], [0.027, 2.124, -6.855], [0.027, 6.46, -6.879], [2.16, 6.478, -5.344], [-2.16, 2.16, -5.344], [-2.16, 6.478, -5.344], [-2.16, 10.797, -5.344], [-6.478, 6.478, -5.344], [2.16, 8.638, -3.818], [-2.16, 4.319, -3.818], [-2.16, 8.638, -3.818], [-6.478, 4.319, -3.818], [2.16, 4.319, -3.818], [-4.319, 8.638, -2.29], [0.0, 0.0, -2.29], [0.0, 4.319, -2.29], [0.0, 8.638, -2.29], [-4.319, 4.319, -2.29], [-4.319, 10.797, -0.764], [0.0, 2.16, -0.764], [0.0, 6.478, -0.764], [-4.319, 2.16, -0.764], [-4.319, 6.478, -0.764], [-2.16, 6.478, 0.764], [-2.16, 10.797, 0.764], [-6.478, 6.478, 0.764], [2.16, 6.478, 0.764], [-2.16, 2.16, 0.764], [-2.16, 8.638, 2.29], [-6.478, 4.319, 2.29], [2.16, 4.319, 2.29], [2.16, 8.638, 2.29], [-2.16, 4.319, 2.29], [0.0, 4.319, 3.818], [0.0, 8.638, 3.818], [-4.319, 4.319, 3.818], [-4.319, 8.638, 3.818], [4.319, 8.638, 3.818], [0.0, 6.478, 5.344], [-4.319, 2.16, 5.344], [-4.319, 6.478, 5.344], [-4.319, 10.797, 5.344], [0.0, 2.16, 5.344], [-6.48, 6.602, 6.865], [2.161, 6.498, 6.911], [-2.157, 2.005, 6.895], [-2.17, 6.48, 6.854], [-2.154, 10.796, 6.844], [-6.524, 4.366, 8.264], [-2.17, 4.229, 8.266], [-6.178, 8.721, 8.447], [-2.23, 8.652, 8.392], [2.103, 8.564, 8.631], [0.098, 4.501, 9.574], [-4.328, 4.448, 9.793], [-4.16, 12.573, 10.016], [-0.341, 8.499, 10.181], [-3.976, 9.072, 10.403], [2.055, 8.278, 11.06], [-5.643, 6.782, 11.174], [0.391, 2.287, 11.3], [-2.146, 5.866, 11.334], [0.306, 6.245, 11.346], [-1.596, 11.439, 11.408], [-3.939, 10.996, 12.151], [-2.241, 1.558, 12.323], [-4.774, 4.868, 12.357], [1.355, 4.13, 12.398], [2.326, 6.37, 12.414], [-7.328, 4.707, 12.381], [-1.197, 3.892, 12.367], [-3.768, 7.342, 12.45], [-0.351, 9.872, 12.478], [-1.296, 7.654, 12.525], [0.895, 8.111, 13.565], [-5.111, 9.071, 13.6], [0.056, 2.145, 13.641], [3.533, 8.396, 13.634], [-2.587, 5.546, 13.647], [-6.035, 6.646, 13.71], [-2.607, 9.279, 13.644], [-1.742, 11.658, 13.693], [-3.49, 3.235, 13.692], [-0.097, 5.75, 13.736], [2.188, 6.434, 14.872], [-2.16, 1.419, 14.869], [-3.857, 7.324, 14.893], [-3.886, 10.97, 14.911], [-7.306, 4.731, 14.93], [-4.767, 4.92, 14.922], [-1.276, 3.832, 14.915], [1.284, 4.034, 14.933], [-0.402, 9.878, 14.918], [-1.304, 7.513, 14.97], [-5.144, 9.023, 16.132], [0.894, 8.145, 16.128], [-1.681, 11.605, 16.161], [0.036, 2.103, 16.166], [-2.555, 5.561, 16.146], [0.015, 5.752, 16.182], [-2.602, 9.208, 16.147], [3.454, 8.325, 16.129], [-3.432, 3.136, 16.14], [-6.044, 6.616, 16.185], [1.288, 4.032, 17.394], [-1.306, 7.496, 17.403], [-3.894, 10.945, 17.381], [-2.162, 1.427, 17.365], [-4.751, 4.897, 17.375], [2.184, 6.443, 17.414], [-0.402, 9.893, 17.424], [-7.322, 4.716, 17.434], [-1.278, 3.847, 17.426], [-3.866, 7.319, 17.411], [-5.183, 9.064, 18.648], [0.873, 8.191, 18.646], [-1.726, 11.645, 18.661], [0.003, 2.149, 18.659], [-2.588, 5.612, 18.647], [-0.021, 5.786, 18.658], [-2.618, 9.241, 18.649], [3.439, 8.368, 18.644], [-3.477, 3.189, 18.63], [-6.066, 6.647, 18.644], [2.18, 6.449, 19.878], [-0.409, 9.894, 19.882], [-7.328, 4.718, 19.894], [-1.269, 3.853, 19.873], [-3.869, 7.322, 19.876], [1.288, 4.037, 19.907], [-1.301, 7.497, 19.907], [-3.895, 10.946, 19.912], [-2.154, 1.428, 19.887], [-4.756, 4.896, 19.886], [-5.151, 9.037, 21.181], [0.902, 8.159, 21.17], [-1.701, 11.608, 21.17], [0.027, 2.101, 21.183], [-2.551, 5.569, 21.14], [0.014, 5.747, 21.15], [-2.577, 9.203, 21.136], [3.47, 8.327, 21.163], [-3.439, 3.134, 21.072], [-6.035, 6.614, 21.087]]}}], "notes_on_the_results": {"notes": ["in cells 1 and 2 the two interfaces together are rich in the semiconductor's anions, as the search could choose among a face's endings and add atoms; a real contact with fewer to draw on could have another barrier", "at electron barriers under 0.11 eV the Fermi level is inside r²SCAN's own conduction band, whose electrons may hold the barrier up", "the search could add or remove atoms at the chemical potentials given, as if from a reservoir, and the interface energy includes what that gained; had the two crystals been their only source, with pure elements left over, the same cells would give 1.04 J/m², or less if those elements reacted in turn"]}, "run_times": ["structure search with the learned potential PET-MAD, 2 runs (84 to 198 atoms): 593 to 1,467 s each on 16 vCPUs (AMD EPYC).", "r²SCAN relaxation in our DFT code (84 atoms): 71 s on 16 vCPUs (Intel Xeon).", "r²SCAN single point in our DFT code (84 atoms): 251 s on 16 vCPUs (AMD EPYC).", "r²SCAN relaxation in our DFT code (198 atoms): 327 s on 60 vCPUs (Intel Xeon).", "r²SCAN single point in our DFT code (198 atoms): 739 s on 60 vCPUs (Intel Xeon)."]}